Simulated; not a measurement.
{"formula": "YB6", "space_group": "Pm-3m", "property": "shifts of the vibrations at Γ with pressure", "method": {"name": "harmonic modes at Γ, from force constants by perturbation theory in r²SCAN, in cells with 2% less and more volume, with the shape and atoms relaxed", "program": "The DFT code, with our own scripts for the modes and their slopes", "known_error": "In our only test on a metal, Sb, the slope was nearly twice the measured one, while in 14 insulators without moments, half of 62 measured slopes, all under 10 cm⁻¹ per GPa, were met within 0.4."}, "notes": ["A Grüneisen parameter is −d ln ν/d ln V, and a slope is that times the frequency over the bulk modulus, both at zero pressure and 0 K.", "In our tests, two codes' Grüneisen parameters differed by up to 0.15 for lines above 170 cm⁻¹, and mostly by up to 0.4 for those from 90 to 150, and none under 90 was compared. For a line near 90 cm⁻¹ that pressure softens fast, they were −5.9 and −4.4.", "The k-points can move a metal's low modes far: in our tests a denser mesh raised one by half in one metal, and made a large imaginary one real in another."], "caution": "Some of these results are doubtful; see the notes after them.", "structure": {"cell": {"a": 4.089}, "sites": [["Y", "1a", 0, 0, 0], ["B", "6f", 0.1989, 0.5, 0.5]], "relaxed_in": "r²SCAN", "starting_structure": "a calculated one from the Materials Project"}, "values": {"highest_mode_slope_cm-1_per_GPa": 10.3, "highest_mode_gruneisen_parameter": 1.37, "least_gruneisen_parameter_of_modes_from_50_cm-1": 0.02, "modes": [{"frequency_cm-1": 117, "symmetry": "T1u", "allowed_in": "infrared", "gruneisen_parameter": 4.7, "slope_cm-1_per_GPa": 3.1, "kinetic_energy_and_motion": "B 58%, Y 42%"}, {"frequency_cm-1": 519, "symmetry": "T2u", "allowed_in": "neither Raman nor infrared", "gruneisen_parameter": 1.2, "slope_cm-1_per_GPa": 3.5, "kinetic_energy_and_motion": "B 100%"}, {"frequency_cm-1": 577, "symmetry": "T1g", "allowed_in": "neither Raman nor infrared", "gruneisen_parameter": 0.02, "slope_cm-1_per_GPa": 0.1, "kinetic_energy_and_motion": "B 100%"}, {"frequency_cm-1": 715, "symmetry": "T2g", "allowed_in": "Raman", "gruneisen_parameter": 0.98, "slope_cm-1_per_GPa": 3.9, "kinetic_energy_and_motion": "B 100%"}, {"frequency_cm-1": 888, "symmetry": "T1u", "allowed_in": "infrared", "gruneisen_parameter": 1.07, "slope_cm-1_per_GPa": 5.3, "kinetic_energy_and_motion": "B 100%; stretches B–B"}, {"frequency_cm-1": 1198, "symmetry": "Eg", "allowed_in": "Raman", "gruneisen_parameter": 1.28, "slope_cm-1_per_GPa": 8.6, "kinetic_energy_and_motion": "B 100%; stretches B–B"}, {"frequency_cm-1": 1347, "symmetry": "A1g", "allowed_in": "Raman", "gruneisen_parameter": 1.37, "slope_cm-1_per_GPa": 10.3, "kinetic_energy_and_motion": "B 100%; stretches B–B"}], "bulk_modulus_GPa": 179}, "measured": ["Measured: bulk modulus 165.9 GPa (cubic CaB6-type, 300 K, synchrotron X-ray diffraction in diamond anvil cell)."], "ground_state": {"method": "r²SCAN", "program": "dft", "energy_above_hull_meV_per_atom": 13, "magnetic_order": "none"}, "notes_on_the_results": {"notes": ["If it's really a metal, free electrons largely hide the infrared lines.", "In its harmonic spectrum, by frozen waves, a mode at Γ or on the zone's boundary is too soft, beside the calculation's noise, to be sure of its frequency or that it's real."]}, "run_times": {"this_property": ["r²SCAN relaxation in a fixed cell, 3 runs (7 atoms, 1,372 k-points, 3 steps): 6 to 10 s each on 4 vCPUs (AMD EPYC), summing to 23 s.", "r²SCAN DFPT Γ-point phonons with their ground state, 3 runs (7 atoms, 1,372 k-points): 22 to 34 s each on 16 vCPUs (AMD EPYC), summing to 87 s.", "Together these used 25 vCPU-minutes."]}}